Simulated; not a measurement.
{"formula": "FeCr2O4", "space_group": "I4_1/amd", "property": "relaxed structure and formation energy", "method": {"name": "r²SCAN+U (U = 2.5 eV on Fe and 1 eV on Cr)", "program": "dft", "known_error": "On oxides and halides with a U in our tests, it missed measured formation enthalpies by 0.03 eV per atom and volumes by 1% on average. Its competing phases and elements may have used any of our builds. Put on one zero, their energies agreed within 0.13 meV per atom in nine of ten, but about one magnetic run in fifty ended in another state."}, "notes": ["A learned potential took the relaxation's first steps, and DFT finished it. No distortion of lower symmetry was looked for, except any that an order of spins or orbitals brings, so the crystal may be unstable against one.", "The hull is built from a list of measured and predicted phases of these elements, in the same method. Most of those were relaxed by a learned potential and then loosely by DFT, which in a few left the potential's cell as it was.", "The energies of the metals with a U, and of O₂, F₂ and Cl₂, each have a shift that is fitted to measured formation enthalpies.", "The formation energy is relative to Fe's fitted energy, Cr's fitted energy and O₂'s fitted energy.", "In our tests on oxides, the gap in r²SCAN with a U missed measured ones by 0.5 eV on average, and was about as often too wide as too narrow.", "r²SCAN+U can choose the wrong magnetic order, or give one to a crystal that really has none.", "With a U, an order of the d orbitals can distort a crystal far more than it really does."], "caution": "Some of these results are doubtful; see the notes after them.", "values": {"formation_energy_eV_per_atom": -2.166, "energy_above_hull_meV_per_atom": 0, "band_gap_eV": 1.97, "gap_is_direct": false, "least_direct_gap_eV": 1.98, "density_g_per_cm3": 5.02, "volume_Å3_per_atom": 10.58, "magnetic_order": "ferrimagnetic", "kind_of_order_is_decided_in_this_method": true, "net_moment_μB_per_formula_unit": 2.0, "dimensions_of_bonding": 3, "is_polar": false, "nearest_neighbours_Å": {"Cr–O": 2.0, "Fe–O": 2.01}, "neighbours": {"Fe": "4 O at 2.01 Å [FeO₄ tetrahedron]", "Cr": "6 O at 2.00 Å [CrO₆ octahedron, angles 83 to 97°]", "O": "3 Cr at 2.00 Å and 1 Fe at 2.01 Å"}, "shortest_distances_of_other_pairs_Å": {"Cr–Cr": 2.95, "Fe–Cr": 3.46, "Fe–Fe": 3.64}, "lowest_mixture_of_other_formulas": [{"formula": "Cr2O3", "space_group": "R-3c", "share_of_atoms": 0.571, "formation_energy_eV_per_atom": -2.375, "structure_is_from": "the Materials Project"}, {"formula": "Fe2CrO4", "space_group": "Imma", "share_of_atoms": 0.4, "formation_energy_eV_per_atom": -1.897, "structure_is_by_analogy": true}, {"formula": "Fe", "share_of_atoms": 0.029}], "energy_above_that_mixture_meV_per_atom": -50}, "measured": ["Measured at an unlisted temperature, in space group Fd-3m: a = 8.376 Å (Lenaz et al., Physics and Chemistry of Minerals, 2004; COD 9007325). The relaxed volume is 0.8% larger. The relaxed crystal is less symmetric than the measured one: its cell's shape differs by strains of up to 1.5%, and its atoms are displaced by up to 0.03 Å.", "The measured enthalpy of formation is −2.13 eV per atom, at 298.15 K, from high-temperature equilibria, taken here to be of the form with space group Fd-3m (assessed by Ziemniak et al., Report LM-06K145, 2007).", "The measured pressure of the first change of structure is about 12 GPa, to a tetragonal structure, at room temperature (quoted by Xu et al., arXiv:1809.09599, 2018).", "The measured heat capacity is 19.12 J/(K·mol of atoms), at 298.15 K, by calorimetry (assessed by Ziemniak et al., Report LM-06K145, 2007).", "The measured standard entropy is 21.74 J/(K·mol of atoms), at 298.15 K, by integrating the heat capacity (Klemme et al., American Mineralogist, 2000).", "The measured highest Raman-active phonon that isn't an LO mode is 674 cm⁻¹, the A1g mode, at room temperature, by Raman spectroscopy, on a single crystal (D’Ippolito et al., Journal of Raman Spectroscopy, 2015).", "The measured isomer shift of its Fe atoms is 0.93 mm/s, against α-iron, at 298 K, by Mössbauer spectroscopy, on a powder (Quintiliani et al., Periodico di Mineralogia, 2011).", "The measured quadrupole splitting of its Fe atoms is 0 mm/s, at 298 K, by Mössbauer spectroscopy, on a powder (Quintiliani et al., Periodico di Mineralogia, 2011).", "The measured magnetic order is ferrimagnetic, in a conical pattern (quoted by Kassem et al., arXiv:2305.17856, 2023).", "A measured enthalpy of formation is usually for about 298 K, and from the elements in their standard states. It includes zero-point motion and the heat that the compound and its elements take up from 0 K, which a calculated formation energy leaves out.", "A real order can be non-collinear, or repeat over a longer distance than any of the few arrangements that are calculated.", "Measured on FeCr2O4 (Fddd): band gap 2.5 eV (single crystal, 10 K, optical conductivity onset from reflectivity).", "Measured on FeCr2O4 (cubic, Fd-3m): density 5 g/cm³ (298 K).", "Measured on FeCr2O4 (chromite, spinel, Fd-3m): density 5.1 g/cm³ (natural mineral, usually contains some Mg and Al).", "Measured on FeCr2O4 (chromite, Fd-3m): density 5.1 g/cm³.", "Measured on FeCr2O4 (chromite, Fd-3m): formation enthalpy -1444.7 kJ/mol (298 K).", "Measured on FeCr2O4 (Fd-3m): formation enthalpy -2.14 eV/atom (298 K, thermochemical tables).", "Measured on FeCr2O4 (spinel, Fd-3m): saturation moment per atom 0.11 μB.", "Measured on FeCr2O4 (spinel, Fd-3m): saturation moment per atom 0.12 μB (4 K).", "Measured on FeCr2O4 (spinel, Fd-3m): saturation moment per atom 0.12 μB (4.2 K, at 10 kOe).", "Measured on Cr2FeO4 (Fd-3m): volume 10.50 Å³/atom (diffraction)."], "structure": {"origin_choice": 2, "cell": {"a": 5.895, "c": 8.522}, "sites": [["Fe", "4a", 0, 0.75, 0.125], ["Cr", "8d", 0, 0, 0.5], ["O", "16h", 0, 0.0228, 0.2658]], "relaxed_in": "r²SCAN+U (U = 2.5 eV on Fe and 1 eV on Cr)", "before_relaxation": {"source": "a measured one from the Crystallography Open Database", "space_group": "Fd-3m", "origin_choice": 2, "cell": {"a": 8.376}, "sites": [["Fe", "8a", 0.125, 0.125, 0.125], ["Cr", "16d", 0.5, 0.5, 0.5], ["O", "32e", 0.2627, 0.2627, 0.2627]]}}, "notes_on_the_results": {"notes": ["The crystal's relaxation began in space group Fd-3m with 14 atoms in the primitive cell, and didn't keep that symmetry.", "Through its 4 O, Fe shares corners with 12 Cr. Through its 6 O, Cr shares edges with 6 Cr, and corners with 6 Fe.", "Learned potentials relaxed some other structures of this formula and put them higher, and DFT didn't calculate them, so one may still be lower. The nearest are in space groups Pnma and Cmcm, and are estimated to lie about 55 and 110 meV per atom higher.", "The relaxed crystal is itself among the listed phases, one from the Materials Project, and the Materials Project or the COD lists a sample in its space group.", "The lowest calculated mixture of competing phases rests on the fitted energy of Fe, with which that metal's compounds are usually off by 0.1 eV for each of its atoms, and seldom by over 0.3. Alloys and other metal-rich compounds of Fe are left out in r²SCAN+U, and one of them might lower the mixture.", "Occupations of the d shells' natural orbitals, out of 1 for each spin, with U = 1 eV on Cr and 2.5 eV on Fe: Fe, majority 1.00, 0.99 × 4 and minority 0.98, 0.10 × 2, 0.07, 0.04; Cr, majority 0.98 × 3, 0.31, 0.30 and minority 0.24 × 2, 0.09 × 3.", "The electrons with a U may settle in several states, and this is the lowest that a search found in this cell. The orbitals with a U have less symmetry than the starting structure, and the atoms were free to follow.", "The band gap is indirect, from a point near k = (0.63, 0, 0) to a point near k = (0.48, 0.48, 0). Both edges of the gap belong to the majority spin. The least direct gap within one spin lies at a point near k = (0.48, 0.46, 0.02). Here k is in the reciprocal axes of the conventional cell."]}, "run_times": {"relaxation_and_ground_state": ["r²SCAN+U single point, 3 runs (14 atoms): from 5 s (75 k-points, light settings) to 12 s (4×4×4 k-mesh, spin-polarised) on 4 vCPUs (AMD EPYC), summing to 25 s.", "r²SCAN+U search for the lowest filling of the orbitals, 3 runs (14 atoms, 16 k-points, spin-polarised, light settings): 4 to 49 s each on 4 vCPUs (AMD EPYC), summing to 1.7 min.", "r²SCAN+U single point, 20 runs (spin-polarised): from 5 s (14 atoms, 75 k-points, light settings) to 18 s (28 atoms, 32 k-points, light settings) on 4 vCPUs (AMD EPYC), summing to 3.2 min.", "r²SCAN+U relaxation, 5 runs (14 atoms, spin-polarised): from 10 s (75 k-points, 2 steps) to 27 s (75 k-points, 5 steps) on 4 vCPUs (AMD EPYC), summing to 86 s.", "r²SCAN+U relaxation, 3 runs (spin-polarised): from 6 s (14 atoms, 245 k-points, 2 steps) to 16 s (28 atoms, 36 k-points, 5 steps) on 16 vCPUs (AMD EPYC), summing to 29 s.", "r²SCAN+U single point with band energies, 2 runs (14 atoms, 245 k-points, spin-polarised): 7 s (bands at 61 k-points) and 7 s (bands at 29 k-points) on 16 vCPUs (AMD EPYC).", "r²SCAN+U single point with band energies, 2 runs (14 atoms, 245 k-points, spin-polarised): 11 s (bands at 14 k-points) and 11 s (bands at 7 k-points) on 4 vCPUs (AMD EPYC).", "Together these used 40 vCPU-minutes."]}}